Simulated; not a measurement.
{"formula": "Sc4Pt3Cu", "space_group": "R-3m", "property": "vacancy", "of": {"defect": "Pt vacancy", "site": ["Pt", "3a", 0, 0, 0], "charge": 0}, "method": {"name": "r²SCAN supercell, relaxed in a fixed cell", "program": "dft", "known_error": "In 25 pure metals the vacancy's energy was 0.3 eV from the measured one on average and up to 1.1 eV off; no alloy or metallic compound was checked, and of magnetic compounds only two oxides, whose O vacancies were 0.3 and 0.9 eV too high."}, "notes": ["It is in a supercell of 56 atoms that repeats every 10.4 Å.", "In the compound the chemical potential of Pt is at most its element's, and wherever it is lower, the vacancy costs less by as much.", "An element's sites are numbered in the order in which the structure lists them.", "The values leave out spin–orbit coupling."], "structure": {"cell": {"a": 4.622, "c": 22.712}, "sites": [["Sc", "6c", 0, 0, 0.1253], ["Sc", "6c", 0, 0, 0.3752], ["Pt", "3a", 0, 0, 0], ["Pt", "6c", 0, 0, 0.2483], ["Cu", "3b", 0, 0, 0.5]], "relaxed_in": "r²SCAN", "starting_structure": "a calculated one from the Alexandria database"}, "values": {"formation_energy_with_its_atom_put_in_its_element_eV": 2.34, "the_same_with_no_atom_moved_eV": 2.48, "element_as": "fcc Pt (space group Fm-3m)", "change_of_net_moment_muB": 0.0}, "ground_state": {"method": "r²SCAN", "program": "dft", "energy_above_hull_meV_per_atom": 7, "magnetic_order": "none"}, "notes_on_the_results": {"notes": ["Of the sites that DFT relaxed, the cheapest is Pt1.", "Relaxing moves the nearest atoms: 8 Sc by 0.05 Å inwards; 6 Pt by under 0.01 Å.", "A learned potential (PET-OMat) gave DFT its first guesses, and found no other low minimum by pushing the atoms around this vacancy. Also relaxed: Pt2, 0.42 eV higher (its largest move is Cu's 0.09 Å). That comparison is only on the relaxation's coarser k-points."]}, "run_times": {"this_property": ["The learned potential PET-OMat, relaxations of a supercell with a vacancy (55 atoms, 2 defect positions): 29 s on 16 vCPUs (AMD EPYC).", "r²SCAN relaxation in a fixed cell, 3 runs (3×3×3 k-mesh, 4 steps): from 26 s to 40 s (both of those: 55 atoms) on 16 vCPUs (AMD EPYC), summing to 93 s.", "r²SCAN single point, 8 runs: from 18 s (55 atoms, 3×3×3 k-mesh) to 1.7 min (55 atoms, 3×3×3 k-mesh, spin-polarised) on 16 vCPUs, summing to 6.4 min.", "r²SCAN single point (8 atoms, 189 k-points): 10 s on 4 vCPUs (Intel Xeon).", "Together these used 2.3 vCPU-hours.", "Its runs, timed or not, include those on the perfect crystal, but not any shared ones behind its element's energy."]}}